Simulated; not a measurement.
{"material": "amorphous SiO₂/largely crystalline HfO₂ with an oxide layer of 75% Al and 25% Po", "family": "dipole layers between amorphous silica and largely crystalline hafnia", "design": {"dopant": "Po", "codopant": "Al", "share": 75}, "added_cations_1e14_per_cm2": {"Al": 5.44, "Po": 1.81}, "method": "Learned potentials made this structure. NEP89 quenched the two films, and PET-MAD relaxed them, and then, with every mass set to 25 u, melted the middle of the stack at 5000 K, held it at 3200 K for 4.5 ps, cooled it to 1400 K in 9 ps and then to 100 K, and relaxed it. r²SCAN at 500 eV (PAW, Γ point, dipole correction) then relaxed it for up to 12 steps, towards 0.12 eV/Å. Atoms tagged 0 stayed where the potentials put them, and those tagged 2 moved as one body. The undoped stacks' and crystalline oxides' values were calculated beforehand in the DFT code, with the same PAW files. A threshold shift is the vacuum step of a blank, which is the same stack with a layer of HfO₂, less this stack's.", "check_against_measurements": "This method missed its check: for six elements, differences between mean shifts were 0.32 V off, where 0.25 was allowed and predicting no change gives 0.44. That supports a large change's direction, and not its size. The other quantities are unchecked. Measured with Al alone, in other stacks: +40 mV for each 10¹⁴/cm² (Suarez-Segovia et al., IEEE Electron Device Letters), and +0.12 V for 0.56 nm of its oxide (Zheng et al., IEEE Transactions on Electron Devices, 2022). No measured shift was compared for Po.", "limits": "There is no silicon channel, gate metal or fixed charge, and the layer was put at the interface by hand. The potentials have no explicit long-range electrostatics. PET-MAD's energies favour large dipoles more than r²SCAN's do, so it probably exaggerates differences between layers. The slab's free faces can set its gap. The melt's height is fixed by an assumed volume for each oxide, which the added thickness mostly repeats.", "note": "This is one small glass. Its step scatters from glass to glass by 0.6 to 1.2 V, depending on the layer, so only the mean of many is a prediction. A state's shares are as the DFT code divides it among the atoms, and another division would give other shares.", "zero_of_the_shifts": "The blank only adds HfO₂ to HfO₂, which should shift nothing, yet its vacuum step lies 0.26 ± 0.05 V from that of the stack with no layer, for an unknown cause. So the zero of these shifts is unsure by about that much, and those from the blank were mostly more negative than the measured ones.", "threshold_shift_of_all_cells_V": {"mean": -0.368, "standard_error": 0.079, "cells": 126, "mean_from_the_stack_with_no_layer": -0.106}, "r2SCAN": {"vacuum_step_hafnia_less_silica_eV": -2.117, "slab_gap_eV": 2.996, "highest_filled_state_shares": {"Si": 0.03, "O": 0.95, "Hf": 0.0, "Po": 0.0, "Al": 0.01}, "lowest_empty_state_shares": {"Si": 0.0, "O": 0.47, "Hf": 0.09, "Po": 0.43, "Al": 0.01}, "threshold_shift_V": 0.516, "largest_force_left_eV_per_angstrom": 0.487, "dopants": {"Al": {"effective_coordination_number": 3.89, "oxygen_bond_angstrom": 1.761, "share_of_its_oxygens_on_Si": 0.4, "share_of_its_oxygens_on_Hf": 0.65}, "Po": {"effective_coordination_number": 3.31, "oxygen_bond_angstrom": 2.046, "share_of_its_oxygens_on_Si": 0.29, "share_of_its_oxygens_on_Hf": 0.71}}, "Si_O_Si_bridges": 42, "oxygens_on_one_Si": 12, "O_O_bonds": 0}, "structure_from_the_learned_potentials": {"cell_angstrom": [10.5, 10.5, 29.0], "elements": "Si Si Si Si O Si O O O O O O O O Si O Si O O O O Si Si O Si O Si Si O Si O Si O O Si O O Si Si O Si O O O Si O Si O O O O O O O O Si O O O Si O O O O O O Si O O O Si O O O O Hf Hf Hf O O Hf O Hf O Hf O O Hf O O Hf Hf O O Hf Hf O O Hf Hf O O O O Hf O O Hf O Hf O O Hf O O O O O O O Hf O O O O Hf Hf O O O O O Hf Hf O O O O O O O O Hf Hf Po Al O Al O O O O O Al Po O Al Al O O Al O O O O", "tags": "101101010100101010011001100100000010100100011100110111110010110101011110122222222111122111122121111111221112212121212212111211212211122212122222111111111111111111111", "positions_angstrom": [[3.98, 9.386, 14.367], [0.029, 0.477, 6.431], [4.531, 1.183, 11.191], [1.538, 1.076, 10.154], [0.359, 4.674, 5.792], [10.049, 3.437, 11.004], [9.82, 3.483, 7.814], [10.459, 0.713, 13.198], [0.684, 6.24, 8.001], [7.506, 5.798, 14.077], [0.181, 1.954, 5.779], [3.672, 9.9, 8.083], [10.173, 7.368, 10.378], [10.15, 7.222, 5.803], [4.6, 3.93, 9.716], [7.643, 7.976, 5.88], [10.321, 6.035, 9.428], [6.54, 6.491, 7.679], [8.519, 3.264, 5.511], [5.061, 10.441, 10.257], [1.521, 8.992, 12.605], [5.299, 6.483, 8.69], [2.772, 0.63, 7.482], [3.039, 4.238, 13.06], [9.026, 8.247, 11.166], [7.267, 3.893, 7.733], [9.726, 9.904, 8.952], [3.576, 5.334, 12.023], [4.418, 3.445, 8.182], [9.18, 8.419, 6.307], [9.658, 9.838, 5.631], [4.358, 3.107, 6.612], [4.987, 6.878, 5.6], [2.139, 1.494, 8.71], [2.475, 3.951, 14.576], [1.559, 10.446, 6.639], [4.065, 9.048, 12.76], [0.732, 6.16, 6.371], [6.57, 6.749, 6.09], [5.201, 7.968, 9.342], [3.713, 6.039, 6.263], [9.44, 8.628, 7.926], [3.912, 6.239, 7.867], [5.007, 2.599, 10.529], [4.248, 9.278, 9.48], [2.789, 6.755, 12.088], [8.556, 4.02, 8.688], [9.779, 0.637, 7.875], [5.279, 1.12, 12.614], [0.169, 9.486, 15.013], [2.232, 6.563, 5.87], [0.573, 2.227, 10.675], [5.618, 5.219, 9.654], [9.519, 8.796, 12.63], [8.663, 3.244, 10.103], [0.248, 9.653, 13.296], [7.074, 5.351, 5.44], [8.817, 5.601, 9.011], [9.686, 3.352, 12.554], [9.993, 3.36, 6.202], [0.287, 4.814, 10.427], [2.866, 1.01, 11.152], [3.708, 4.437, 5.915], [0.621, 10.225, 9.834], [3.584, 1.677, 6.523], [2.323, 5.493, 15.164], [7.146, 3.866, 6.108], [3.39, 4.636, 10.558], [2.995, 8.749, 10.376], [8.699, 9.524, 10.17], [2.822, 8.36, 11.924], [5.812, 2.971, 5.878], [0.312, 0.224, 19.906], [0.603, 6.642, 23.507], [7.606, 6.641, 23.5], [4.106, 0.023, 22.029], [5.855, 2.687, 23.13], [7.605, 0.024, 22.031], [5.855, 4.158, 21.737], [9.357, 6.686, 21.544], [9.354, 2.687, 23.137], [2.916, 6.138, 18.145], [7.208, 5.795, 16.15], [3.611, 3.167, 15.424], [9.365, 6.534, 19.362], [5.856, 6.685, 21.544], [9.356, 4.158, 21.746], [3.581, 6.484, 16.178], [8.954, 6.173, 17.411], [4.218, 8.056, 19.808], [5.985, 0.792, 19.214], [7.606, 5.272, 22.027], [7.601, 3.835, 23.557], [0.872, 2.768, 19.624], [0.606, 5.274, 22.032], [6.645, 9.551, 16.381], [4.212, 4.834, 19.913], [4.062, 0.368, 19.83], [2.232, 1.168, 19.223], [9.274, 9.713, 18.824], [1.014, 4.451, 17.349], [8.634, 4.236, 15.824], [2.352, 1.438, 21.547], [2.354, 9.411, 21.746], [9.476, 2.266, 19.619], [3.226, 2.712, 18.532], [1.655, 0.193, 17.594], [0.603, 0.025, 22.033], [5.857, 1.435, 21.547], [6.099, 7.578, 19.483], [2.351, 6.689, 21.549], [4.209, 7.913, 14.995], [4.105, 5.273, 22.028], [7.497, 5.507, 19.935], [4.107, 6.64, 23.503], [7.698, 7.344, 11.476], [9.354, 9.409, 21.741], [4.106, 3.832, 23.555], [5.957, 6.276, 18.011], [5.856, 9.407, 21.74], [5.984, 4.39, 19.137], [7.746, 0.145, 19.952], [6.869, 2.62, 19.421], [0.604, 1.392, 23.508], [9.183, 1.204, 18.029], [7.953, 2.483, 16.754], [2.355, 2.686, 23.133], [8.667, 9.61, 16.844], [7.604, 9.083, 23.557], [0.602, 9.084, 23.558], [0.575, 5.5, 19.908], [2.665, 10.126, 14.829], [2.126, 4.332, 18.944], [2.354, 7.937, 23.134], [4.106, 9.082, 23.557], [0.605, 3.835, 23.56], [10.491, 8.102, 18.804], [7.605, 1.392, 23.506], [2.429, 8.227, 16.935], [4.104, 1.39, 23.502], [2.355, 4.159, 21.744], [9.354, 1.438, 21.55], [5.855, 7.935, 23.13], [9.354, 7.936, 23.13], [2.351, 7.887, 19.074], [10.265, 2.356, 13.87], [1.121, 3.143, 14.56], [9.196, 10.486, 15.353], [6.882, 7.718, 15.779], [6.307, 3.861, 17.136], [5.166, 5.676, 12.352], [8.999, 3.682, 18.275], [6.451, 2.482, 14.978], [9.854, 4.657, 17.028], [6.416, 7.118, 13.11], [8.066, 8.126, 19.5], [1.709, 9.692, 16.182], [6.207, 0.998, 14.068], [7.601, 10.442, 14.595], [9.35, 1.747, 15.378], [5.246, 3.579, 15.653], [5.194, 5.38, 15.542], [6.5, 1.042, 17.264], [5.218, 10.264, 14.967], [6.005, 9.278, 18.294]]}, "structure_after_r2SCAN": {"cell_angstrom": [10.5, 10.5, 29.0], "elements": "Si Si Si Si O Si O O O O O O O O Si O Si O O O O Si Si O Si O Si Si O Si O Si O O Si O O Si Si O Si O O O Si O Si O O O O O O O O Si O O O Si O O O O O O Si O O O Si O O O O Hf Hf Hf O O Hf O Hf O Hf O O Hf O O Hf Hf O O Hf Hf O O Hf Hf O O O O Hf O O Hf O Hf O O Hf O O O O O O O Hf O O O O Hf Hf O O O O O Hf Hf O O O O O O O O Hf Hf Po Al O Al O O O O O Al Po O Al Al O O Al O O O O", "tags": "101101010100101010011001100100000010100100011100110111110010110101011110122222222111122111122121111111221112212121212212111211212211122212122222111111111111111111111", "positions_angstrom": [[3.752, 9.328, 14.39], [0.029, 0.477, 6.431], [4.432, 1.186, 11.112], [1.486, 1.084, 10.132], [0.359, 4.674, 5.792], [10.001, 3.437, 10.992], [9.82, 3.483, 7.814], [10.324, 0.677, 13.075], [0.684, 6.24, 8.001], [7.375, 5.663, 13.673], [0.181, 1.954, 5.779], [3.672, 9.9, 8.083], [10.126, 7.385, 10.34], [10.15, 7.222, 5.803], [4.542, 3.949, 9.697], [7.643, 7.976, 5.88], [10.315, 6.034, 9.417], [6.54, 6.491, 7.679], [8.519, 3.264, 5.511], [5.01, 10.447, 10.217], [1.311, 8.973, 12.471], [5.299, 6.483, 8.69], [2.772, 0.63, 7.482], [2.786, 4.228, 12.96], [8.897, 8.217, 11.043], [7.267, 3.893, 7.733], [9.726, 9.904, 8.952], [3.323, 5.315, 11.914], [4.418, 3.445, 8.182], [9.18, 8.419, 6.307], [9.658, 9.838, 5.631], [4.358, 3.107, 6.612], [4.987, 6.878, 5.6], [2.139, 1.494, 8.71], [2.274, 3.943, 14.499], [1.559, 10.446, 6.639], [3.855, 8.756, 12.862], [0.732, 6.16, 6.371], [6.57, 6.749, 6.09], [5.182, 7.96, 9.361], [3.713, 6.039, 6.263], [9.44, 8.628, 7.926], [3.912, 6.239, 7.867], [4.915, 2.622, 10.526], [4.214, 9.259, 9.472], [2.453, 6.685, 11.942], [8.556, 4.02, 8.688], [9.779, 0.637, 7.875], [5.128, 1.069, 12.53], [-0.14, 9.366, 14.867], [2.232, 6.563, 5.87], [0.529, 2.24, 10.64], [5.574, 5.226, 9.677], [9.292, 8.74, 12.545], [8.622, 3.243, 10.094], [0.028, 9.612, 13.169], [7.074, 5.351, 5.44], [8.817, 5.601, 9.011], [9.592, 3.336, 12.524], [9.993, 3.36, 6.202], [0.252, 4.822, 10.442], [2.789, 0.984, 11.138], [3.708, 4.437, 5.915], [0.6, 10.214, 9.838], [3.584, 1.677, 6.523], [2.273, 5.47, 15.152], [7.146, 3.866, 6.108], [3.254, 4.617, 10.445], [2.96, 8.739, 10.369], [8.638, 9.552, 10.118], [2.615, 8.283, 11.866], [5.812, 2.971, 5.878], [-0.103, 0.044, 19.691], [0.118, 6.478, 23.246], [7.121, 6.477, 23.239], [3.621, -0.141, 21.768], [5.37, 2.523, 22.869], [7.12, -0.139, 21.77], [5.37, 3.994, 21.476], [8.872, 6.522, 21.283], [8.869, 2.523, 22.876], [2.394, 6.038, 18.034], [7.069, 5.659, 15.687], [3.417, 3.095, 15.273], [8.896, 6.369, 19.08], [5.371, 6.521, 21.283], [8.871, 3.994, 21.485], [3.49, 6.449, 16.267], [8.665, 6.044, 17.104], [3.736, 7.934, 19.615], [5.522, 0.641, 18.922], [7.121, 5.108, 21.766], [7.116, 3.671, 23.296], [0.446, 2.625, 19.43], [0.12, 5.11, 21.772], [6.217, 9.34, 16.13], [3.746, 4.668, 19.676], [3.598, 0.191, 19.577], [1.799, 1.039, 19.008], [8.829, 9.57, 18.65], [0.698, 4.241, 17.115], [8.432, 4.058, 15.546], [1.867, 1.274, 21.286], [1.869, 9.247, 21.485], [9.048, 2.208, 19.421], [2.831, 2.569, 18.342], [1.206, 0.027, 17.413], [0.118, -0.139, 21.772], [5.372, 1.271, 21.286], [5.592, 7.456, 19.258], [1.866, 6.525, 21.288], [4.252, 8.101, 15.357], [3.62, 5.109, 21.767], [6.981, 5.384, 19.632], [3.622, 6.476, 23.242], [7.551, 7.309, 11.238], [8.869, 9.245, 21.48], [3.621, 3.668, 23.294], [5.208, 6.2, 17.768], [5.371, 9.243, 21.479], [5.514, 4.238, 18.862], [7.227, -0.048, 19.701], [6.398, 2.482, 19.16], [0.12, 1.228, 23.247], [8.761, 1.097, 17.887], [7.624, 2.354, 16.553], [1.87, 2.523, 22.872], [8.28, 9.464, 16.695], [7.119, 8.919, 23.296], [0.117, 8.921, 23.297], [0.079, 5.322, 19.665], [2.358, 9.961, 14.73], [1.706, 4.19, 18.763], [1.869, 7.773, 22.873], [3.621, 8.918, 23.296], [0.12, 3.671, 23.299], [10.044, 7.946, 18.648], [7.12, 1.228, 23.246], [2.082, 8.104, 16.8], [3.619, 1.226, 23.241], [1.87, 3.995, 21.483], [8.869, 1.274, 21.289], [5.37, 7.771, 22.869], [8.869, 7.772, 22.869], [1.859, 7.785, 18.894], [10.084, 2.281, 13.823], [0.913, 3.132, 14.517], [8.863, 10.315, 15.233], [6.846, 7.596, 15.432], [6.033, 3.808, 16.905], [4.887, 5.747, 12.241], [8.615, 3.607, 18.063], [6.265, 2.456, 14.791], [9.564, 4.511, 16.806], [6.298, 7.078, 12.842], [7.587, 7.938, 19.198], [1.333, 9.526, 16.024], [6.018, 0.948, 13.951], [7.302, 10.293, 14.423], [9.089, 1.572, 15.246], [5.034, 3.562, 15.398], [5.047, 5.359, 15.237], [6.178, 0.88, 17.014], [4.9, 10.379, 14.843], [5.527, 9.128, 18.025]]}, "run_times": ["melt and quench of 2 cells with the learned potential PET-MAD, 64 runs (165 atoms): 3,810 to 7,407 s each on 4 vCPUs (AMD EPYC).", "r²SCAN relaxation, 127 runs (165 atoms): 298 to 1,766 s each on 16 vCPUs (AMD EPYC, Intel Xeon).", "HSE06 single point, 4 runs (165 atoms): 636 to 881 s each on 16 vCPUs (AMD EPYC, Intel Xeon)."]}